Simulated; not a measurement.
{"formula": "Sr4Fe3MoO12", "space_group": "Im-3m", "property": "altermagnetism and spin splitting", "method": {"name": "r²SCAN+U (U = 2.5 eV on Fe and 2.7 eV on Mo)", "program": "dft", "known_error": "Its classing of a given order agreed with a second analysis for all 137 antiferromagnets in our tests, so it is as sure as the calculated order and structure."}, "notes": ["These values belong to the calculated collinear order, which may well not be the real one, and another order would have others.", "The remaining notes are on the crystal's structure and ground state.", "In our tests on oxides, the gap in r²SCAN with a U missed measured ones by 0.5 eV on average, and was about as often too wide as too narrow.", "r²SCAN+U can choose the wrong magnetic order, or give one to a crystal that really has none."], "caution": "The crystal's structure or ground state is in some doubt; see the notes after the results.", "structure": {"cell": {"a": 7.845}, "sites": [["Sr", "8c", 0.25, 0.25, 0.25], ["Fe", "6b", 0, 0.5, 0.5], ["Mo", "2a", 0, 0, 0], ["O", "12d", 0.25, 0, 0.5], ["O", "12e", 0.2415, 0, 0]], "relaxed_in": "r²SCAN+U (U = 2.5 eV on Fe and 2.7 eV on Mo)", "starting_structure": "a calculated one from the Alexandria database"}, "values": {"is_altermagnet": false, "largest_spin_moment_within_a_sphere_μB": 3.89}, "ground_state": {"method": "r²SCAN+U", "program": "dft", "energy_above_hull_meV_per_atom": 14, "magnetic_order": "antiferromagnetic"}, "notes_on_the_results": {"notes": ["In the calculated order, spins are opposed in 1/3 of the Fe–Fe pairs at 3.92 Å and in 2/3 at 5.55 Å. The real crystal's pattern can be another.", "It isn't an altermagnet, since a translation takes one spin's atoms to the other's, which makes the two spins' bands the same at every k-point. None of the orders that were searched is one.", "The remaining notes are on the crystal's structure and ground state.", "Another structure of this formula, one from the Materials Project in space group P4/mmm, lies 6 meV per atom below the crystal.", "In its magnetic order, a distortion strains the crystal by up to 1.0% and shifts atoms by up to 0.05 Å, which is averaged out in the structure that is given."]}}